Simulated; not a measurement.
{"formula": "CrTi3Sb2(PO4)6", "space_group": "P1", "property": "orbital make-up of the electronic states", "method": {"name": "r²SCAN+U (U = 1 eV on Cr and 1.4 eV on Ti), with Löwdin's projections of the states", "program": "our DFT code", "known_error": "In our tests on eleven compounds of Cr to Ni, VASP's U, which acts on other orbitals than our DFT code's, gave the d states 1 to 9 points more of the valence edge, in one made the lowest empty state another band's, and moved the d states' centre up by up to 0.4 eV and the anion's p down by up to 0.6 in the five where those were compared, while another choice of orbitals often changes a share by 10 to 60% of itself."}, "notes": ["Our DFT code projects the states on free atoms' orbitals, made orthogonal by Löwdin's method, and our own script averages over energy, so counts and shares are approximate.", "A shell's centre is the mean energy of the middle 80% of its filled states, over all its element's atoms, and its marks are the means around their 10% and 90% points. Its count includes its share of the bonds, so a formally empty shell has one too.", "What a shell has below the lowest energy that is counted, as in the 2s bands of N, O and F, is left out, so its count can be short.", "Energies are from the valence-band top, and states are counted down to −12 eV, or −17 for Sb 5s. A shell may have gaps between its marks, so its centre is a mean and needn't be a level. Weight in a distant band can pull a mark far out, and the centre too.", "The U lowers the filled states of the shell that it acts on and raises the empty ones, so these figures depend on its size.", "The shares of the highest filled and the lowest empty state are means over any states that are degenerate with them. Those within 0.3 eV can differ, since a flatter band nearby can outweigh that state.", "The rest of the states lies in shells that aren't named, such as most elements' outer s, or in no orbital, as between the atoms. Most metals' empty p shells aren't projected on, so their neighbours' counts and shares take in part of that weight.", "These states are calculated without spin–orbit coupling, which would split Sb 5p.", "The remaining notes are on the crystal's structure and ground state.", "In our tests on oxides, the gap in r²SCAN with a U missed measured ones by 0.5 eV on average, and was about as often too wide as too narrow.", "r²SCAN+U can choose the wrong magnetic order, or give one to a crystal that really has none.", "With a U, an order of the d orbitals can distort a crystal far more than it really does."], "caution": "The crystal's structure or ground state is in some doubt; see the notes after the results.", "values": {"filled_shells": {"Cr 3d": {"electrons_per_atom": 4.0, "centre_eV": -4.48, "lower_mark_eV": -8.2, "upper_mark_eV": -2.4}, "Ti 3d": {"electrons_per_atom": 1.9, "centre_eV": -5.62, "lower_mark_eV": -9.5, "upper_mark_eV": -0.3}, "Sb 5s": {"electrons_per_atom": 1.8, "centre_eV": -8.41, "lower_mark_eV": -12.6, "upper_mark_eV": -4.0}, "Sb 5p": {"electrons_per_atom": 1.8, "centre_eV": -3.41, "lower_mark_eV": -8.5, "upper_mark_eV": -0.1}, "P 3p": {"electrons_per_atom": 1.0, "centre_eV": -7.84, "lower_mark_eV": -9.1, "upper_mark_eV": -5.0}, "O 2p": {"electrons_per_atom": 5.0, "centre_eV": -5.64, "lower_mark_eV": -9.1, "upper_mark_eV": -3.2}}, "shares_within_0.3_eV_of_the_valence_band_top_percent": {"Sb 5p": 48, "Ti 3d": 37, "O 2p": 12, "P 3p": 1, "Cr 3d": 1, "the rest": 2}, "shares_within_0.3_eV_of_the_conduction_band_bottom_percent": {"Ti 3d": 71, "O 2p": 11, "Sb 5p": 6, "Cr 3d": 5, "P 3p": 2, "the rest": 4}, "shares_of_the_highest_filled_state_percent": {"Ti 3d": 62, "Sb 5p": 20, "O 2p": 13, "P 3p": 1, "Cr 3d": 1, "the rest": 3}, "shares_of_the_lowest_empty_state_percent": {"Ti 3d": 70, "O 2p": 10, "Sb 5p": 8, "Cr 3d": 5, "P 3p": 2, "the rest": 5}, "other_spins_edge_below_the_valence_band_top_eV": 0.06, "other_spins_edge_above_the_conduction_band_bottom_eV": 0.09, "top_and_bottom_have_opposite_spins": false}, "structure": {"cell": {"a": 8.379, "b": 8.383, "c": 9.039, "alpha": 63.2, "beta": 62.79, "gamma": 60.21}, "sites": [["Cr", "1a", 0, 0, 0], ["Ti", "1a", 0.1912, 0.2062, 0.4179], ["Ti", "1a", 0.4975, 0.5049, 0.5132], ["Ti", "1a", 0.7019, 0.7073, 0.8959], ["Sb", "1a", 0.3286, 0.3284, 0.9493], ["Sb", "1a", 0.8668, 0.8754, 0.3952], ["P", "1a", 0.0997, 0.8159, 0.709], ["P", "1a", 0.3074, 0.5975, 0.2182], ["P", "1a", 0.3862, 0.1041, 0.7103], ["P", "1a", 0.5944, 0.8824, 0.2165], ["P", "1a", 0.8136, 0.3856, 0.7096], ["P", "1a", 0.8678, 0.3132, 0.2243], ["O", "1a", 0.0044, 0.3743, 0.5588], ["O", "1a", 0.0205, 0.3061, 0.278], ["O", "1a", 0.0668, 0.8262, 0.8856], ["O", "1a", 0.086, 0.0118, 0.5693], ["O", "1a", 0.0993, 0.7604, 0.2056], ["O", "1a", 0.2231, 0.0631, 0.8715], ["O", "1a", 0.2966, 0.4082, 0.2471], ["O", "1a", 0.3077, 0.6721, 0.6517], ["O", "1a", 0.3213, 0.602, 0.3796], ["O", "1a", 0.3695, 0.1178, 0.5428], ["O", "1a", 0.3734, 0.3071, 0.6936], ["O", "1a", 0.3961, 0.0331, 0.2701], ["O", "1a", 0.4526, 0.6522, 0.0518], ["O", "1a", 0.583, 0.959, 0.7254], ["O", "1a", 0.621, 0.6897, 0.3591], ["O", "1a", 0.6423, 0.8651, 0.0416], ["O", "1a", 0.6695, 0.3851, 0.6484], ["O", "1a", 0.6778, 0.3261, 0.372], ["O", "1a", 0.7365, 0.5764, 0.7434], ["O", "1a", 0.7513, 0.9477, 0.203], ["O", "1a", 0.8387, 0.2174, 0.8722], ["O", "1a", 0.8508, 0.4588, 0.0531], ["O", "1a", 0.9405, 0.1048, 0.2046], ["O", "1a", 0.9556, 0.7504, 0.7184]], "relaxed_in": "r²SCAN+U (U = 1 eV on Cr and 1.4 eV on Ti)", "starting_structure": "a calculated one from the Alexandria database"}, "ground_state": {"method": "r²SCAN+U", "program": "our DFT code", "energy_above_hull_meV_per_atom": 89, "magnetic_order": "ferrimagnetic", "kind_of_order_is_decided_in_this_method": false}, "notes_on_the_results": {"notes": ["The remaining notes are on the crystal's structure and ground state.", "The crystal's relaxation began in space group R3 with 36 atoms in the primitive cell, and didn't keep that symmetry.", "Started from a learned potential's guess instead, DFT relaxes the crystal into another form, with space group P1 and 13.38 Å³ per atom, which is 17 meV per atom lower, and which the energy above the hull doesn't count.", "The electrons with a U may settle in several states, and this is the lowest that a search found in this cell."]}, "run_times": {"this_property": ["Our DFT code, r²SCAN+U single point with density of states (72 atoms, 60 k-points, 256-point k-mesh for the density of states, spin-polarised): 66 min on 16 vCPUs (AMD EPYC)."]}}